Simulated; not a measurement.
{"formula": "WSi2", "space_group": "P6_222", "property": "point defect", "of": {"defect": "B on Si's site"}, "method": {"name": "HSE06 supercell at one k-point, with the atoms held where r²SCAN left them after a search in PBEsol, and corrected for its size", "program": "VASP 6.6.1, with our DFT code for the band gap and the permittivities, and pydefect 0.10.1 for the correction", "known_error": "Only two deep acceptors' levels were checked, which were 0.06 and 0.13 eV deeper than measured."}, "notes": ["Charges from +1 to −1 were calculated, in a supercell of 72 atoms whose images lie 10.3 Å apart. There, at one mean-value k-point, away from Γ, VASP relaxed six defect structures with PBEsol, and then, with r²SCAN, the best at each charge that the defect held. A relaxation stops, often at its first step in the second functional, once it is predicted to gain under 4 meV more in the first or 8 meV in the second, and that gain is counted. One that runs out of steps may have up to 50 meV left. The size correction (after Kumagai and Oba) uses a static permittivity of 48 to 52 by axis.", "Only the nearest neighbours are listed, so longer bonds may be left out.", "A shallow level's depth isn't the hybrid's own, since the model takes its mass and permittivity from the study in r²SCAN.", "The remaining notes are on the crystal's structure and ground state.", "A real form can lie above another if it is made at high pressure or temperature. DFT can also misrank two forms, as r²SCAN puts rutile above anatase, and hcp Co above bcc.", "In an intermetallic compound, boride, carbide or silicide of a transition metal, the gap in r²SCAN can be too wide as well as too narrow."], "caution": "Some of these results are doubtful; see the notes after them.", "values": {"host_band_gap_eV": 0.44, "stable_charges": [0, -1], "transition_levels": [{"charges": "0/-1", "above_valence_band_eV": 0.0, "below_conduction_band_eV": 0.44, "kind": "shallow acceptor"}]}, "structure": {"cell": {"a": 4.58, "c": 6.609}, "sites": [["W", "3c", 0.5, 0, 0], ["Si", "6i", 0.1636, 0.3272, 0]], "relaxed_in": "r²SCAN", "starting_structure": "a calculated one from the Materials Project"}, "ground_state": {"method": "r²SCAN", "program": "our DFT code", "energy_above_hull_meV_per_atom": 72, "magnetic_order": "none"}, "notes_on_the_results": {"notes": ["VASP then ran HSE06 on two of the defect's structures and on the perfect cell, with the atoms held. Those are the states that were stable in r²SCAN or might become so, and the hybrid hasn't tested any other charge. The valence-band top is the perfect cell's highest level, moved by r²SCAN's step from its k-point to the true top, and the gap of 0.4 eV is HSE06's by our DFT code. These values leave out spin–orbit coupling, which narrows the ground state's gap by 0.02 eV.", "As the Fermi level rises through the gap, the defect's charge goes from 0 to −1. (0/−1) is shallow: no deeper state of its hole was found, and a hydrogen-like model with a calculated band mass of 0.47 free-electron masses binds it by under 0.01 eV. No positive state was found to be stable in the gap.", "Counting from the valence-band top, the study from r²SCAN's energies, in the same gap, has (0/−1) shallow, under 0.01 eV from the valence-band top by a hydrogen-like model.", "At a charge of −1, it has 5 Si at 2.43 to 2.64 Å and 5 W at 2.50 to 2.66 Å, where Si had 5 Si at 2.56 to 2.67 Å and 5 W at 2.58 to 2.67 Å.", "In HSE06 some of the charge is in a band at a charge of 0, so that state is left out.", "These further numbers aren't settled. A state at a charge of 0 isn't counted, since some of the charge is in a band. If it is counted, then by HSE06's own states, at 0 and −1, (0/−1) lies 0.11 eV inside the valence band. The energy of so spread a hole depends on the cell. At its one k-point, the perfect crystal's highest filled level lies 0.35 eV below the valence-band top, and the hole gains up to 0.14 eV by exchange with itself.", "The remaining notes are on the crystal's structure and ground state.", "The crystal lies 72 meV per atom above another structure of this formula, a measured one (COD 1532195) in space group I4/mmm."]}, "run_times": {"this_property": ["Our DFT code, r²SCAN single point (9 atoms, 100 k-points): 5 s on 4 vCPUs (AMD EPYC).", "Our DFT code, HSE06 single point with band energies (9 atoms, 144 k-points, bands at 3 k-points): 39 s on 16 vCPUs (AMD EPYC).", "Our DFT code, r²SCAN single point with band energies (9 atoms, 245 k-points, bands at 4 k-points): 7 s on 4 vCPUs (AMD EPYC).", "Our DFT code, r²SCAN DFPT Γ-point phonons, permittivity and Born charges with their ground state (9 atoms, 245 k-points, 700-point k-mesh for the density and further k-points of its own for the field's response): 25 s on 16 vCPUs (AMD EPYC).", "pydefect, finite-size charge corrections, 6 runs: 2 to 3 s each on 4 vCPUs, summing to 14 s.", "Its runs, timed or not, include those on the perfect crystal, and the semilocal search for the defect's structures."]}}